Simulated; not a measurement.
{"formula": "CrNb4S8", "space_group": "P6_3/mmc", "property": "dilute substitutional solute", "of": {"solute": "Sn"}, "method": {"name": "r²SCAN supercell, relaxed in a fixed cell and corrected for its strain", "program": "dft", "known_error": "In pure non-magnetic metals, plain r²SCAN missed 22 measured heats of solution by 0.13 eV on average and up to 0.5, 32 changes of volume by 0.6 Å³ and up to 3.8, with transition metals' the worst, and 18 bindings with a vacancy by 0.07 eV and up to 0.2, and all three heats at saturation were 0.3 to 0.7 eV too high; no compound was checked; no magnet was checked in this functional."}, "notes": ["One atom of Sn took the place of one of Cr or Nb or S in an antiferromagnetic supercell of 104 atoms that repeats every 13.4 Å, and the atoms were relaxed in the fixed cell. Each of seven unlike sites was calculated.", "An element's sites are numbered in the order in which the structure lists them.", "The remaining notes are on the crystal's structure and ground state.", "Without a U, r²SCAN can turn an insulating sulfide or selenide with moments into a metal, as r²SCAN did GaV₄S₈ in our tests, though most such metals had no gap in HSE06 either.", "r²SCAN can give a metal moments that are too large, or that the real one lacks, and can choose the wrong order."], "values": {"replaces": "Cr", "heat_of_solution_from_its_element_eV": 0.07, "chemical_potential_of_the_replaced_atom_for_that_heat_from_its_element_eV": -2.48, "heat_of_solution_at_saturation_eV": 0.97, "change_of_volume_Å3_per_solute_atom": 13.0}, "structure": {"cell": {"a": 6.682, "c": 12.106}, "sites": [["Cr", "2a", 0, 0, 0], ["Nb", "2b", 0, 0, 0.25], ["Nb", "6h", 0.4937, 0.9874, 0.25], ["S", "4f", "1/3", "2/3", 0.1185], ["S", "12k", 0.1661, 0.3322, 0.6212]], "relaxed_in": "r²SCAN", "starting_structure": "a calculated one from the Materials Project"}, "ground_state": {"method": "r²SCAN", "program": "dft", "energy_above_hull_meV_per_atom": 0, "magnetic_order": "antiferromagnetic"}, "notes_on_the_results": {"notes": ["Its heat of solution on Cr is 0.07 eV, counted from grey Sn (space group Fd-3m). That is for the growth of the host that favours the solute most, with a chemical potential, counted from the element at 0 K, of −2.48 eV for Cr, in equilibrium with solid NbS₂ from the Materials Project. The heat would be 1.43 eV on Nb2, 1.49 eV on Nb2, 1.84 eV on Nb1, 2.30 eV on S1, 2.38 eV on S2 and 2.38 eV on S2, in the growth that favours each. So those differences needn't be site preferences. The Sn prefers the site of Cr to that of Nb2 by 1.31 eV where the host is grown poorest in Cr, the site of Cr to that of Nb2 by 1.29 eV where it is poorest in Nb, and the site of Cr to that of S1 by 1.30 eV where it is poorest in S. At saturation the heat on Cr is 0.97 eV, with chemical potentials, counted from the elements at 0 K, of −0.90 eV for Sn and −2.48 eV for Cr, in equilibrium with solid NbS₂ from the Materials Project and solid SnNb₃S₆ from the Materials Project. The higher the heat at saturation, the less dissolves. r²SCAN puts grey tin about 0.1 eV too low beside the metal, which raises a heat that is counted from it.", "With the Sn on Cr, relaxing moves the nearest atoms: 6 S by 0.14 Å outwards. The Sn stays on the site, and as nearest neighbours has 6 S at 2.56 Å. By the cell's stress and the host's bulk modulus, each atom of Sn would swell the crystal by 13.0 Å³, or 72% of a mean atom's volume. For the fixed cell's strain, 0.03 eV has been taken off its energy there. For a large misfit, larger cells changed the heats by up to 0.2 eV in our three tests, and may change them by more. The Sn itself has next to no moment. The cell has a net moment of 2.66 μB.", "On Nb2 the Sn would change the volume by +10.8 Å³, has next to no moment, and has 6 S at 2.54 to 2.63 Å. On Nb2 it would change the volume by +10.8 Å³, has next to no moment, and has 6 S at 2.54 to 2.63 Å. On Nb1 it would change the volume by +6.1 Å³, has next to no moment, and has 6 S at 2.56 Å. On S1 it would change the volume by −1.9 Å³, ends 0.70 Å off the site, has next to no moment, and has 9 S at 2.86 to 3.42 Å and 3 Nb at 2.97 Å.", "No site between the atoms was calculated. Each cell was relaxed again after the Sn had been pushed 0.3 Å off its place, so that no symmetry could hold it. That gained no more than 0.02 eV. A lower form may still have been missed. Zero-point motion and the entropy of vibrations are left out."]}, "run_times": {"this_property": ["Choice of a supercell: 2 s on 16 vCPUs (AMD EPYC).", "r²SCAN single point, 9 runs (spin-polarised): from 79 s (52 atoms, 192 k-points) to 13 min (104 atoms, 96 k-points) on 16 vCPUs (AMD EPYC), summing to 62 min.", "r²SCAN single point (104 atoms, 96 k-points, spin-polarised): 7.3 min on 32 vCPUs (AMD EPYC).", "r²SCAN relaxation in a fixed cell, 21 runs (104 atoms, 2×2×2 k-mesh, spin-polarised): from 70 s (4 steps) to 5.8 min (8 steps) on 16 vCPUs, summing to 60 min.", "Together these used 36 vCPU-hours.", "Its runs, timed or not, include those on the perfect crystal, but not any shared ones behind its elements' energies and its competing phases."]}}